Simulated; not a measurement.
{"material": "amorphous Sb₁₆Sn₉Se₇₅", "nominal_atomic_percent": {"Sb": 16.0, "Se": 75.0, "Sn": 9.0}, "how_its_cells_were_made": "A learned potential (a NEP) cooled 6 melts of about 100 atoms (starting temperature 1200 K) at 0.7 K/ps, under 0.3 GPa, and another, PET-MAD, annealed them. VASP, in r²SCAN+rVV10 without spin, then relaxed each glass's atoms and volume at 0 K. The melts were cooled under a load, which was chosen to bring six trial glasses near their measured densities. So fast a quench leaves more disorder than a real glass has, and the composition may really crystallise or unmix.", "cell": "Number 1 of 6. One cell's values scatter about the glass's.", "atoms_in_the_cell": {"Sb": 16, "Se": 75, "Sn": 9}, "structure": {"method": "A learned potential's quench, last relaxed in r²SCAN+rVV10 by our DFT code.", "cubic_cell_side_angstrom": 14.621, "positions_angstrom": {"Sb": [[7.8, 9.79, 8.83], [3.24, 11.09, 9.39], [11.68, 12.28, 5.04], [2.0, 11.33, 1.69], [5.88, 12.13, 2.73], [14.07, 11.42, 13.55], [11.43, 5.74, 2.34], [14.17, 13.99, 2.45], [9.84, 1.82, 0.68], [5.93, 8.53, 5.61], [10.78, 12.77, 12.83], [13.65, 0.88, 13.03], [5.62, 1.47, 9.22], [2.51, 5.55, 10.19], [8.14, 1.35, 6.59], [7.22, 13.62, 11.68]], "Se": [[7.27, 2.36, 0.26], [7.29, 6.0, 11.06], [0.94, 0.6, 4.4], [5.09, 10.69, 6.77], [2.2, 1.49, 13.56], [7.43, 1.48, 11.13], [9.94, 8.19, 6.89], [9.57, 2.76, 3.04], [11.09, 5.22, 10.47], [13.17, 2.45, 1.66], [2.28, 4.4, 0.16], [0.7, 9.53, 0.23], [12.21, 8.95, 6.43], [13.35, 13.49, 6.63], [11.27, 0.66, 12.07], [1.8, 8.38, 7.77], [8.47, 10.49, 1.02], [9.14, 12.42, 10.28], [4.84, 13.93, 1.11], [2.16, 13.8, 13.53], [11.15, 8.25, 2.98], [4.32, 13.28, 12.62], [13.28, 6.5, 0.67], [10.11, 1.65, 8.36], [11.18, 8.68, 13.69], [5.86, 4.8, 12.45], [1.02, 6.41, 12.23], [8.56, 13.57, 13.92], [3.2, 7.0, 6.31], [9.27, 5.73, 0.55], [8.04, 5.85, 4.55], [6.09, 8.97, 12.72], [7.72, 13.81, 3.48], [8.87, 4.63, 9.86], [6.82, 3.3, 7.79], [0.98, 9.42, 5.84], [1.09, 3.83, 7.1], [12.99, 8.93, 8.69], [6.63, 14.19, 7.69], [5.68, 5.84, 1.26], [7.21, 8.41, 1.28], [0.18, 3.47, 9.27], [4.0, 7.64, 10.24], [1.1, 10.48, 10.87], [2.09, 12.78, 7.78], [4.21, 3.76, 11.14], [12.17, 12.25, 0.52], [11.83, 14.44, 3.51], [12.72, 12.7, 8.74], [12.9, 5.29, 6.41], [0.06, 11.59, 3.44], [0.46, 0.25, 10.9], [5.71, 2.84, 3.82], [6.15, 10.49, 10.85], [3.79, 13.5, 10.33], [7.0, 7.52, 7.78], [12.66, 9.67, 12.18], [13.81, 1.33, 9.24], [13.51, 3.41, 12.47], [3.59, 12.93, 3.91], [0.91, 4.89, 3.88], [4.43, 5.37, 7.42], [9.2, 9.99, 13.46], [9.2, 8.64, 10.65], [13.71, 6.3, 4.45], [3.33, 3.24, 6.93], [4.08, 9.45, 13.76], [10.38, 4.03, 13.97], [8.0, 10.02, 4.8], [2.58, 7.46, 2.31], [9.5, 12.84, 6.34], [4.17, 6.0, 3.1], [3.47, 9.6, 2.97], [12.17, 3.21, 5.59], [2.83, 2.34, 1.13]], "Sn": [[10.93, 7.45, 9.19], [2.78, 11.33, 5.77], [8.65, 8.02, 3.37], [14.2, 2.69, 4.05], [7.51, 4.31, 2.45], [2.37, 8.57, 12.03], [14.3, 4.22, 0.14], [10.43, 13.8, 8.54], [6.38, 0.99, 2.26]]}}, "density": {"method": "The volume that VASP's r²SCAN+rVV10 gave after the learned potential's quench.", "known_error": "It was about 4% under the measured density in 32 chalcogenide glasses and films.", "g_per_cm3": 4.75}, "thermal_conductivity": {"method": "Calculated by the harmonic theory of Allen and Feldman, in r²SCAN+rVV10 without spin, by our plane-wave PAW DFT code. That relaxed the cell's atoms again at its volume, to 0.003 eV/Å, and found its force constants by perturbation theory, at 300 eV and Γ. They were interpolated to 4×4×4 wavevectors, with the long-ranged forces of the Born charges. A mode's diffusivity sums its couplings to the others by the heat flux, and we gave that sum's delta function a Gaussian's standard deviation of 0.33 meV, which is four spacings of the lower half of the modes. The modes have Bose–Einstein statistics, and the structure is frozen at every temperature. Anharmonicity, the long free paths of sound waves, any electrons' heat and a film's interfaces are left out.", "known_error": "It usually reads low, and it failed its check on changes. For about 35 chalcogenide glasses and films at room temperature, it gave a median of about 0.75 of the measured value, and 0.6 to 1.15 for eight in ten. Most bulk selenides read about 0.7, as did Ge₂Sb₂Te₅, the best-measured film, while one laboratory's films and two Te-rich glasses mostly read high. It followed the changes among bulk Ge–Ga–Se glasses, but among like tellurides it did worse than assuming none. Other temperatures are unchecked, and many such glasses soften or crystallise below 600 K.", "cautions": ["Some of these results are doubtful; see the notes after them."], "at_300_k_w_per_m_k": 0.137, "along_x_y_and_z_at_300_k_w_per_m_k": [0.149, 0.135, 0.127], "by_temperature_w_per_m_k": {"100 K": 0.126, "150 K": 0.132, "200 K": 0.135, "250 K": 0.136, "300 K": 0.137, "400 K": 0.138, "500 K": 0.138, "600 K": 0.139}, "notes_on_the_results": {"cautions": ["In this cell, some interpolated modes away from Γ are imaginary, and are left out."]}}, "run_times": ["r²SCAN+rVV10 relaxation, perturbation theory with a field and Allen–Feldman sums in our DFT code (100 atoms): 1,339 s on 16 vCPUs (AMD EPYC)."]}